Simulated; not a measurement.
{"formula": "Ba3Zn2Sb2As2", "space_group": "C2/m", "property": "Mössbauer parameters", "of": {"nucleus": "121Sb"}, "method": {"name": "r²SCAN+rVV10", "program": "dft", "known_error": "In our tests its isomer shifts missed 16 measured ones by 0.5 mm/s on average, and its quadrupole couplings missed 83 measured ones of various elements, three of them Sb's, by 10% in the median."}, "notes": ["The parameters are for atoms at rest. Velocities are for the γ ray of 37.13 keV. The coupling is eQVzz, for the ground level's tabulated quadrupole moment Q of −543 mb (Stone, IAEA, INDC(NDS)-0833, 2021).", "The isomer shift is against InSb, from the density at the nucleus by a straight line that is fitted to the measured shifts of 16 sites. In our tests that line put InSb itself at +0.47 mm/s, and not at zero. How well it ranks similar crystals hasn't been tested.", "Spin–orbit coupling is left out, which can move the gradients at and beside Sb. In our tests it moved some heavy elements' by next to nothing, and Bi's in Bi₂Se₃ by over half."], "caution": "The crystal's structure or ground state is in some doubt; see the notes after the results.", "values": {"sites": {"Sb": {"isomer_shift_mm_per_s": 0.41, "quadrupole_coupling_mm_per_s": -15.8, "Vzz_1e21_V_per_m2": 36.0, "asymmetry": 0.52, "Vzz_axis": "towards a neighbouring Sb"}}}, "structure": {"cell": {"a": 17.066, "b": 4.557, "c": 7.674, "beta": 113.27}, "sites": [["Ba", "2a", 0, 0, 0], ["Ba", "4i", 0.1534, 0, 0.5946], ["Zn", "4i", 0.326, 0, 0.0356], ["Sb", "4i", 0.4917, 0, 0.3117], ["As", "4i", 0.2065, 0, 0.157]], "relaxed_in": "r²SCAN+rVV10", "starting_structure": "a calculated one, made by putting other elements into a structure from the Materials Project or the Crystallography Open Database and relaxing it with the learned potential PET-OMat"}, "ground_state": {"method": "r²SCAN+rVV10", "program": "dft", "energy_above_hull_meV_per_atom": 44, "magnetic_order": "none"}, "notes_on_the_results": {"notes": ["By Löwdin's projections, Sb's valence shell holds 1.55 s and 3.76 p electrons, of which the p orbital along the axis of Vzz holds 0.98 electrons, and the two across it 1.39 each on average. These counts move charge from anions to cations, so they compare only between sites with like neighbours, and to about 0.03 electron. In our tests such counts followed large changes of a gradient, but not always those of about 10%. In a few test crystals an s electron was worth about −19 mm/s of shift, and a p electron +1.", "The remaining notes are on the crystal's structure and ground state.", "The ground state's bands, in r²SCAN+rVV10, touch or overlap only slightly, and that functional can close a real gap."]}, "run_times": {"this_property": ["r²SCAN+rVV10 single point with electric field gradients, 2 runs (9 atoms): 28 s (784 k-points) and 62 s (1,536 k-points) on 16 vCPUs (AMD EPYC).", "r²SCAN+rVV10 single point (9 atoms, 384 k-points): 22 s on 16 vCPUs (AMD EPYC).", "Together these used 30 vCPU-minutes."]}}